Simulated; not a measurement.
{"formula": "Sr3HfRuO7", "space_group": "I4mm", "property": "orbital make-up of the electronic states", "method": {"name": "r²SCAN, with Löwdin's projections of the states", "program": "our DFT code", "known_error": "In our tests on 61 crystals, our DFT code and VASP agreed within 0.05 eV on a centre and 1 point on a share nine times in ten, but another choice of orbitals often changes a share by 10 to 60% of itself, and typically moves a centre by 0.1 eV, or by 0.3 for an early metal's d and 0.7 for a metal's p."}, "notes": ["Our DFT code projects the states on free atoms' orbitals, made orthogonal by Löwdin's method, and our own script averages over energy, so counts and shares are approximate.", "A shell's centre is the mean energy of the middle 80% of its filled states, over all its element's atoms, and its marks are the means around their 10% and 90% points. Its count includes its share of the bonds, so a formally empty shell has one too.", "What a shell has below the lowest energy that is counted, as in the 2s bands of N, O and F, is left out, so its count can be short.", "Energies are from the Fermi level, and states are counted down to −12 eV. A shell may have gaps between its marks, so its centre is a mean and needn't be a level. Weight in a distant band can pull a mark far out, and the centre too.", "Densities of states are of both spins, and are converged to about 5%, except beside narrow peaks and in dips. Those at the Fermi level are averaged over about 0.1 eV, so beside a steep edge they take in its tail.", "The rest of the states lies in shells that aren't named, such as most elements' outer s, or in no orbital, as between the atoms. Most metals' empty p shells aren't projected on, so their neighbours' counts and shares take in part of that weight.", "The empty d shell of Sr is projected on for the shares, and not for the counts.", "The d shell of Sr is wide enough to take in part of the neighbours' states, so its weight at the Fermi level can be too high.", "These states are calculated without spin–orbit coupling, which would split Hf 5d.", "The remaining notes are on the crystal's structure and ground state.", "Without a U, r²SCAN can turn an insulating oxide or halide with moments into a metal.", "The magnetic orders were compared without spin–orbit coupling, which is strong on Ru, and can change which is lowest.", "r²SCAN can give a metal moments that are too large, or that the real one lacks, and can choose the wrong order."], "caution": "The crystal's structure or ground state is in some doubt; see the notes after the results.", "structure": {"cell": {"a": 4.024, "c": 20.653}, "sites": [["Sr", "2a", 0, 0, 0], ["Sr", "2a", 0, 0, 0.1782], ["Sr", "2a", 0, 0, 0.3708], ["Hf", "2a", 0, 0, 0.7814], ["Ru", "2a", 0, 0, 0.5836], ["O", "2a", 0, 0, 0.4873], ["O", "2a", 0, 0, 0.6801], ["O", "2a", 0, 0, 0.8821], ["O", "4b", 0, 0.5, 0.0855], ["O", "4b", 0, 0.5, 0.28]], "relaxed_in": "r²SCAN", "starting_structure": "a calculated one, made by putting other elements into a structure from the Materials Project or the Crystallography Open Database and relaxing it with the learned potential PET-OMat"}, "values": {"filled_shells": {"Hf 5d": {"electrons_per_atom": 1.8, "centre_eV": -4.85, "lower_mark_eV": -6.0, "upper_mark_eV": -3.2}, "Ru 4d": {"electrons_per_atom": 5.9, "centre_eV": -4.1, "lower_mark_eV": -7.0, "upper_mark_eV": -0.6}, "O 2p": {"electrons_per_atom": 5.1, "centre_eV": -3.79, "lower_mark_eV": -6.1, "upper_mark_eV": -2.1}}, "states_at_the_fermi_level_per_eV_per_atom": 0.22, "mean_states_per_eV_per_atom_in_ranges_from_the_fermi_level": {"−1.5 to 0 eV": 0.2, "−0.3 to 0 eV": 0.2, "0 to 0.3 eV": 0.17, "0 to 1.5 eV": 0.15}, "shares_at_the_fermi_level_percent": {"Ru 4d": 65, "O 2p": 29, "Sr 4d": 3, "Hf 5d": 1, "the rest": 2}, "states_at_the_fermi_level_per_eV_per_atom_of_its_element": {"Sr 4d": 0.028, "Hf 5d": 0.035, "Ru 4d": 1.71, "O 2p": 0.11}}, "ground_state": {"method": "r²SCAN", "program": "our DFT code", "energy_above_hull_meV_per_atom": 44, "magnetic_order": "ferromagnetic", "kind_of_order_is_decided_in_this_method": false}, "notes_on_the_results": {"notes": ["Within 1.5 eV of the Fermi level the density of states, per eV and atom and averaged over about 0.1 eV, is highest (0.39) at −1.35 eV. It stays above half of that from −1.48 to −0.78 eV. Within 1.5 eV of the Fermi level it is lowest (0.028) at −0.45 eV.", "The remaining notes are on the crystal's structure and ground state.", "The magnetic order is undecided, since the lowest states are too close to rank with confidence."]}, "run_times": {"this_property": ["Our DFT code, r²SCAN single point with density of states, 2 runs (12 atoms, 9×9×9 k-mesh, 17×17×17 k-mesh for the density of states, spin-polarised): 3.5 to 4.1 min each on 16 vCPUs (AMD EPYC).", "Of these, the runs added for the analysis of the shells (methods run: r²SCAN) used 56 vCPU-minutes.", "Of these, the runs added for the analysis of the Fermi level (methods run: r²SCAN) used 66 vCPU-minutes.", "A calculation may also rest on runs that weren't added for it."]}}